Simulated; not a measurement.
{"formula": "YAuS2", "space_group": "R-3m", "property": "doping limits", "method": {"name": "r²SCAN+rVV10 supercells of the charged native defects, at one k-point, corrected for their size, and set against HSE06's band edges", "program": "VASP 6.6.1, with our DFT code for the band edges and the permittivity, and pydefect 0.10.1 for the correction", "known_error": "Where two crystals' limits differed by 0.75 eV or more, the one with the lower value had reached the higher measured carrier density in 26 of 26 p-type pairs, mostly against three oxides, and 36 of 47 n-type ones, and in wide gaps the limits can be too hopeful by 0.7 eV or more."}, "notes": ["The limits are from vacancies of Y, Au and S; interstitial Y, Au and S; the antisites S on Y, S on Au, Y on S, Y on Au, Au on S and Au on Y. Net charges are in brackets, with any spin. With its electrons paired, each is taken at its usual charges, or, if it has none, at growing charges of both signs, up to one that is too great for it, and beyond 4 only as far as its ions' full charges lead. Unpaired electrons are tried where one of those states has a level for them. A listed state needn't be the defect's stable one anywhere in the gap, and at a high charge may include carriers that the host traps beside it. The supercell has 48 atoms, and its images lie 11.2 Å apart. There, at one mean-value k-point, away from Γ, VASP relaxed 68 defect structures with PBEsol, and then, with r²SCAN+rVV10, each defect's best at each charge that it held. A relaxation stops, often at its first step in the second functional, once it is predicted to gain under 4 meV more in the first or 8 meV in the second, and that gain is counted. One that runs out of steps may have up to 50 meV left. The size correction (after Kumagai and Oba) uses a static permittivity of 9.0 to 10.0 by axis.", "A limit is the Fermi level at which the first of these native defects costs nothing, and says nothing of whether a dopant dissolves or is shallow.", "The remaining notes are on the crystal's structure and ground state.", "The gap in r²SCAN+rVV10 is typically 20 to 30% too narrow, by our tests.", "With spin–orbit coupling a gap in r²SCAN+rVV10 is usually too narrow, so it needn't be nearer the real one than the gap without."], "caution": "The crystal's structure or ground state is in some doubt; see the notes after the results.", "values": {"host_band_gap_eV": 2.76, "p_type_limit_above_valence_band_eV": 0.12, "n_type_limit_below_conduction_band_eV": 1.29, "growth_for_these_limits": "the only one that competing phases leave"}, "structure": {"cell": {"a": 4.06, "c": 22.081}, "sites": [["Y", "3a", 0, 0, 0], ["Au", "3b", 0, 0, 0.5], ["S", "6c", 0, 0, 0.3968]], "relaxed_in": "r²SCAN+rVV10", "starting_structure": "a calculated one from the Alexandria database"}, "ground_state": {"method": "r²SCAN+rVV10", "program": "our DFT code", "energy_above_hull_meV_per_atom": 78, "magnetic_order": "none"}, "notes_on_the_results": {"notes": ["Aligned by the mean electrostatic potential, HSE06's valence-band top lies 0.41 eV below r²SCAN+rVV10's, and its conduction-band bottom 0.28 eV above r²SCAN+rVV10's, whose gap is 2.06 eV with the supercell's settings. These values leave out spin–orbit coupling, which narrows the ground state's gap by 0.18 eV. In compounds of Au, HSE06's gap may err either way, and the limits with it, which we haven't checked. The chemical potentials are bounded by the crystal's competing phases, calculated in our DFT code with r²SCAN+rVV10 at 0 K. Any lower form of its own formula is ignored. These energies put the crystal 78 meV per atom above its competing phases of other formulas, so it is taken as level with them, which narrows the chemical potentials' range or fixes them. No growth is in equilibrium with so unstable a crystal. Its own atoms' chemical potentials are on average 0.08 eV higher than those that are used, and one element's may be many times that, which could shift a limit either way.", "p-type limit: 0.12 eV, counted from the valence-band top into the gap. With the Fermi level there, interstitial Au (+) costs nothing. By HSE06's edges that is too near the edge to tell whether p-type doping is hindered. This is with chemical potentials, counted from the elements at 0 K, of −5.80 eV for Y, 0.00 eV for Au and −0.18 eV for S, in equilibrium with elemental Au, solid AuS from our own calculations and solid Y₂S₃ from the Materials Project.", "In that growth, with the Fermi level at the valence-band top, the formation energies, in the order in which the donors would pin it, are −0.12 eV for interstitial Au (+), −0.05 eV for Y on Au (2+), 0.27 eV for interstitial Y (3+), 0.59 eV for interstitial Au (2+, spin 1/2), 1.48 eV for interstitial Au (3+), 3.05 eV for Y on S (5+), 1.89 eV for Au on S (3+), 1.31 eV for the S vacancy (2+), 2.43 eV for Y on S (3+), 1.65 eV for interstitial Y (2+, spin 1/2), 1.05 eV for S on Au (+), 2.09 eV for Au on S (2+, spin 1/2), 1.63 eV for Y on Au (+, spin 1/2), 1.66 eV for Au on S (+), 3.44 eV for Y on S (2+, spin 1/2), 1.85 eV for S on Y (+) and 4.14 eV for Y on S (+). Where a defect costs more at a greater charge, by these energies it never takes that charge with the Fermi level in the gap. For a lower form of Y on S (5+) and Y on S (4+) there is only a rough estimate from PBEsol, by which each would pin the Fermi level later. Interstitial Au (+) has 3 S at 2.57 Å and 3 Au at 2.84 Å.", "n-type limit: 1.29 eV, counted from the conduction-band bottom into the gap. With the Fermi level there, the Au vacancy (−) costs nothing. This is in the same growth.", "In that growth, with the Fermi level at the conduction-band bottom, the formation energies, in the order in which the acceptors would pin it, are −1.29 eV for the Au vacancy (−), −1.63 eV for Au on Y (2−), −0.73 eV for S on Au (−), −1.95 eV for the Y vacancy (3−), −1.12 eV for interstitial S (2−), −1.56 eV for S on Y (3−), −1.08 eV for S on Au (3−), −0.39 eV for S on Au (2−, spin 1/2), −0.12 eV for S on Y (2−, spin 1/2), 0.08 eV for the Y vacancy (2−, spin 1/2), 0.05 eV for Au on Y (−, spin 1/2), 0.24 eV for interstitial S (−, spin 1/2), 1.07 eV for Au on S (3−), 1.33 eV for the S vacancy (2−), 0.80 eV for S on Y (−), 1.62 eV for Au on S (2−, spin 1/2), 1.93 eV for Au on S (−) and 2.08 eV for the S vacancy (−, spin 1/2). Where a defect costs more at a greater charge, by these energies it never takes that charge with the Fermi level in the gap. For S on Y (5−), Y on S (−) and Y on S (3−) there is only a rough estimate from PBEsol, by which each would pin the Fermi level later. Around the Au vacancy (−), its 2 nearest S (at first 2.28 Å away) move about 0.05 Å inwards.", "S on Y (3+), S on Y (2+), S on Au (3+) and S on Au (2+) are left out, since each doesn't hold that charge here, and takes electrons from the valence band or from distant atoms. Whether a defect holds a charge was tested only in PBEsol or r²SCAN, so a state that is left out might be held with the Fermi level between r²SCAN's band edge and HSE06's. The p-type limit lies beyond r²SCAN's own band edge, so such a state could pin the Fermi level sooner. A hole or an electron in a wide orbital that is made of a band's own states is taken to move with that band's edge from r²SCAN to HSE06. The formation energies above include that change, which is 0.83 eV for interstitial Au (3+), 0.41 eV for interstitial Au (2+, spin 1/2) and 0.41 eV for the Y vacancy (2−, spin 1/2).", "The remaining notes are on the crystal's structure and ground state.", "Another structure of this formula, one built by analogy with a form of YCuS₂, in space group Pnma, lies 37 meV per atom below the crystal."]}, "run_times": {"this_property": ["Our DFT code, r²SCAN single point, 2 runs (4 atoms): 4 s (100 k-points) and 7 s (400 k-points) on 4 vCPUs (AMD EPYC).", "Our DFT code, r²SCAN single point with band energies, 4 runs (4 atoms): from 5 s (100 k-points, bands at 18 k-points) to 7 s (196 k-points, bands at 4 k-points) on 4 vCPUs, summing to 24 s.", "Our DFT code, HSE06 single point with band energies (4 atoms, 100 k-points, bands at 4 k-points): 24 s on 16 vCPUs (Intel Xeon).", "Our DFT code, r²SCAN DFPT Γ-point phonons, permittivity and Born charges with their ground state (4 atoms, 196 k-points, further k-points of its own for the field's response): 47 s on 4 vCPUs (Intel Xeon).", "pydefect, finite-size charge corrections, 103 runs: 1 to 3 s each on 4 vCPUs, summing to 3.8 min.", "Its runs, timed or not, include those on the perfect crystal, and any on an element, but not those behind its hull of competing phases."]}}